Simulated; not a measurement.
{"formula": "Sc2GeS", "space_group": "R-3m", "property": "orbital make-up of the electronic states", "method": {"name": "r²SCAN, with Löwdin's projections of the states", "program": "our DFT code", "known_error": "In our tests on 61 crystals, our DFT code and VASP agreed within 0.05 eV on a centre and 1 point on a share nine times in ten, but another choice of orbitals often changes a share by 10 to 60% of itself, and typically moves a centre by 0.1 eV, or by 0.3 for an early metal's d and 0.7 for a metal's p."}, "notes": ["Our DFT code projects the states on free atoms' orbitals, made orthogonal by Löwdin's method, and our own script averages over energy, so counts and shares are approximate.", "A shell's centre is the mean energy of the middle 80% of its filled states, over all its element's atoms, and its marks are the means around their 10% and 90% points. Its count includes its share of the bonds, so a formally empty shell has one too.", "Energies are from the Fermi level, and states are counted down to −17 eV. A shell may have gaps between its marks, so its centre is a mean and needn't be a level. Weight in a distant band can pull a mark far out, and the centre too.", "Densities of states are of both spins, and are converged to about 5%, except beside narrow peaks and in dips. Those at the Fermi level are averaged over about 0.1 eV, so beside a steep edge they take in its tail.", "The rest of the states lies in shells that aren't named, such as most elements' outer s, or in no orbital, as between the atoms. Most metals' empty p shells aren't projected on, so their neighbours' counts and shares take in part of that weight.", "The d shell of Sc is wide enough to take in part of the neighbours' states, so its weight in the filled states and at the Fermi level can be too high."], "structure": {"cell": {"a": 3.78, "c": 18.884}, "sites": [["Sc", "6c", 0, 0, 0.2502], ["Ge", "3a", 0, 0, 0], ["S", "3b", 0, 0, 0.5]], "relaxed_in": "r²SCAN", "starting_structure": "a calculated one from the Alexandria database"}, "values": {"filled_shells": {"Sc 3d": {"electrons_per_atom": 1.8, "centre_eV": -2.51, "lower_mark_eV": null, "upper_mark_eV": -0.5}, "Ge 4s": {"electrons_per_atom": 1.4, "centre_eV": -8.26, "lower_mark_eV": -9.0, "upper_mark_eV": -6.7}, "Ge 4p": {"electrons_per_atom": 3.3, "centre_eV": -1.78, "lower_mark_eV": -3.8, "upper_mark_eV": -0.6}, "S 3p": {"electrons_per_atom": 4.8, "centre_eV": -4.71, "lower_mark_eV": -5.7, "upper_mark_eV": -3.4}}, "states_at_the_fermi_level_per_eV_per_atom": 0.2, "mean_states_per_eV_per_atom_in_ranges_from_the_fermi_level": {"−1.5 to 0 eV": 0.47, "−0.3 to 0 eV": 0.26, "0 to 0.3 eV": 0.19, "0 to 1.5 eV": 0.37}, "shares_at_the_fermi_level_percent": {"Sc 3d": 64, "Ge 4p": 28, "S 3p": 5, "the rest": 3}, "states_at_the_fermi_level_per_eV_per_atom_of_its_element": {"Sc 3d": 0.25, "Ge 4s": 0.001, "Ge 4p": 0.22, "S 3p": 0.04}}, "ground_state": {"method": "r²SCAN", "program": "our DFT code", "energy_above_hull_meV_per_atom": 24, "magnetic_order": "none"}, "notes_on_the_results": {"notes": ["Part of Sc 3d lies far down, among the s bands, which pull its lower mark down to −7.4 eV, so that isn't given as a value.", "Within 1.5 eV of the Fermi level the density of states, per eV and atom and averaged over about 0.1 eV, is highest (0.80) at the lower end of that range. Within 1.5 eV of the Fermi level it is lowest (0.19) at +0.15 eV."]}, "run_times": {"this_property": ["Our DFT code, r²SCAN single point with density of states (4 atoms, 11×11×11 k-mesh, 20×20×20 k-mesh for the density of states): 11 s on 16 vCPUs (AMD EPYC)."]}}